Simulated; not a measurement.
{"formula": "Ho2NBrCl2", "space_group": "C2/m", "property": "effective masses", "method": {"name": "r²SCAN+rVV10 without spin–orbit coupling or phonons, as the bare bands' conductivity masses, averaged over each edge's carriers at 300 K", "program": "Our DFT code and BoltzTraP2 26.3.1", "known_error": "We have no test with 4f electrons in the core, and in our tests against HSE06 with spin–orbit coupling, r²SCAN's mean masses were 8% off for the electrons of 12 semiconductors and 13% off for the holes of nine, which were mostly too light."}, "notes": ["A carrier's mass is the harmonic mean over directions.", "The distance to the next band is the least at one k-point, among the states within 0.1 eV of the edge.", "Real 4f levels, which are left out, can lie within the gap, and then take the place of a band edge.", "Values are capped at 50 mₑ. A heavier mass is only rough, and the interpolation's noise can make it far too light.", "Coordinates of k are in the reciprocal axes of the conventional cell.", "The remaining notes are on the crystal's structure and ground state.", "Ho is calculated as trivalent, with its 4f electrons held in the core, so their moment and levels are left out. Its PAW file is pslibrary's, regenerated with an added f projector that was set by agreement with VASP.", "The gap in r²SCAN+rVV10 is usually too narrow, but the 4f levels that are left out, above all Pr's and Tb's, can really lie inside a wide gap, and make the real one narrower still."], "caution": "The crystal's structure or ground state is in some doubt; see the notes after the results.", "values": {"electron_mass_mₑ": 1.1, "electron_masses_by_direction_mₑ": {"along b": 0.72, "at 2° from [10−1]": 1.1, "at 25° from [101]": 2.4}, "electron_density_of_states_mass_mₑ": 1.1, "effective_density_of_conduction_states_at_300_K_per_cm3": 3.1e+19, "conduction_bottom_at": "zone-boundary point k = (1, 0, 0)", "distance_to_the_next_conduction_band_eV": 1.5, "hole_mass_mₑ": 2.6, "hole_masses_by_direction_mₑ": {"along b": 0.87, "at 19° from [101]": "over 50", "at 8° from [10−1]": "over 50"}, "hole_density_of_states_mass_mₑ": 8.1, "effective_density_of_valence_states_at_300_K_per_cm3": 5.8e+20, "valence_top_at": "zone-boundary point k = (0.5, 0.5, 0)", "distance_to_the_next_valence_band_eV": 0.45}, "structure": {"cell": {"a": 15.809, "b": 3.79, "c": 10.275, "beta": 119.41}, "sites": [["Ho", "4i", 0.0856, 0, 0.4507], ["Ho", "4i", 0.3639, 0, 0.2053], ["N", "4i", 0.0746, 0, 0.6583], ["Br", "4i", 0.4479, 0, 0.7786], ["Cl", "4i", 0.1673, 0, 0.0204], ["Cl", "4i", 0.2799, 0, 0.3909]], "relaxed_in": "r²SCAN+rVV10", "starting_structure": "a calculated one from the Open Quantum Materials Database"}, "ground_state": {"method": "r²SCAN+rVV10", "program": "our DFT code", "energy_above_hull_meV_per_atom": 3, "magnetic_order_without_4f_moments": "none"}, "notes_on_the_results": {"notes": ["Holes, whose edge lies at the zone-boundary point k = (0.5, 0.5, 0): 0.87 mₑ along b, 780 at 19° from [101] and 2700 at 8° from [10−1], with a harmonic mean of 2.60. Their density-of-states mass, with all bands and valleys, is 8.12 mₑ. At the edge's own wavevector, the next band lies 0.66 eV lower. Among the states within 0.1 eV of the edge, that vertical distance falls to about 0.45 eV.", "The remaining notes are on the crystal's structure and ground state.", "The crystal's strongest bonds, judged by their lengths, formed layers before its relaxation, and now form a three-dimensional network."]}, "run_times": {"this_property": ["Our DFT code, r²SCAN+rVV10 single point with band energies, 5 runs (12 atoms, 40 k-points): from 11 s (bands at 64 k-points) to 24 s (bands at 320 k-points) on 16 vCPUs (Intel Xeon), summing to 96 s.", "Our DFT code, r²SCAN+rVV10 single point with band energies (12 atoms, 40 k-points, bands at 1 k-point): 13 s on 4 vCPUs (Intel Xeon).", "BoltzTraP2, band interpolation and Boltzmann transport (12 atoms, 3 bands, 566 irreducible k-points): 4 s on 4 vCPUs (AMD EPYC).", "Together these used 27 vCPU-minutes."]}}